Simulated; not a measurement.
{"formula": "Ba2InGaO5", "space_group": "Imma", "property": "point defect", "of": {"defect": "In vacancy"}, "method": {"name": "HSE06 supercell at one k-point, with the atoms held where r²SCAN left them after a search in PBEsol, and corrected for its size", "program": "VASP 6.6.1, with our DFT code for the band gap and the permittivities, and pydefect 0.10.1 for the correction", "known_error": "This sort of defect wasn't checked systematically, but donors' levels deeper than 0.1 eV were 0.3 eV from measured ones on average, and anion vacancies' 0.5 eV; it binds localised holes less deeply than our study in r²SCAN, by up to 2 eV in the widest gaps."}, "notes": ["Charges from +3 to −3 were calculated, in a supercell of 90 atoms whose images lie 12.2 Å apart. There, at one mean-value k-point, away from Γ, VASP relaxed 60 defect structures with PBEsol, and then, with r²SCAN, the best at each charge that the defect held. A relaxation stops, often at its first step in the second functional, once it is predicted to gain under 4 meV more in the first or 8 meV in the second, and that gain is counted. One that runs out of steps may have up to 50 meV left. The size correction (after Kumagai and Oba) uses a static permittivity of 14.2 to 20.0 by axis.", "VASP then ran HSE06 on six of the defect's structures and on the perfect cell, with the atoms held. Those are the states that were stable in r²SCAN or might become so, and the hybrid hasn't tested any other charge. The valence-band top is the perfect cell's highest level, moved by r²SCAN's step from its k-point to the true top, and the gap of 2.9 eV is HSE06's by our DFT code.", "At a charge of −1 or above, the vacancy's holes can bond the anions around it in many ways. So further starting structures brought those anions together, or moved one towards the empty site. The most promising new structures, if any, were also relaxed in r²SCAN, and count where it finds them clearly lower. A still lower one isn't ruled out.", "Each charge's spin was chosen at a k-point that splits degenerate levels, and in PBEsol unless another came close there, so a higher one may be the true one.", "The remaining notes are on the crystal's structure and ground state.", "The gap of an oxide of Zn, Cd, In or tetravalent Sn in r²SCAN is often half the real one."], "caution": "Some of these results are doubtful; see the notes after them.", "structure": {"cell": {"a": 5.939, "b": 15.535, "c": 6.136}, "sites": [["Ba", "8h", 0, 0.1191, 0.5057], ["In", "4a", 0, 0, 0], ["Ga", "4e", 0, 0.25, 0.0651], ["O", "4c", 0.25, 0.25, 0.25], ["O", "8g", 0.25, 0.0113, 0.25], ["O", "8h", 0, 0.1459, 0.9296]], "relaxed_in": "r²SCAN", "starting_structure": "a calculated one from the Materials Project"}, "values": {"host_band_gap_eV": 2.91, "stable_charges": null, "transition_levels": [{"charges": "+3/0", "above_valence_band_eV": null, "below_conduction_band_eV": null}, {"charges": "0/-1", "above_valence_band_eV": 0.85, "below_conduction_band_eV": 2.06}, {"charges": "-1/-3", "above_valence_band_eV": 0.92, "below_conduction_band_eV": 1.99}]}, "ground_state": {"method": "r²SCAN", "program": "our DFT code", "energy_above_hull_meV_per_atom": 0, "magnetic_order": "none"}, "notes_on_the_results": {"notes": ["As the Fermi level rises through the gap, the defect's charge seems to go from +3 to 0, then −1, then −3. (+3/0) isn't settled: at a charge of +1, a further electron may well be held like the one before it, but this method can't show by how much. The charge of 0 may not be stable at all, since the state at a charge of +1 may lie lower. (0/−1) lies 0.85 eV above the valence-band top and 2.06 eV below the conduction-band bottom. (−1/−3) lies 0.92 eV above the valence-band top and 1.99 eV below the conduction-band bottom. It takes more than one electron at once (negative U), and there the charge −2 lies 0.17 eV higher.", "Counting from the valence-band top, the study from r²SCAN's energies, in the same gap, has (+3/+2) at 0.22 eV; (+2/0) unsettled at 0.51 eV; (0/−2) unsettled at 0.77 eV; (−2/−3) at 1.08 eV. That study's energy at a charge of −2 isn't plain r²SCAN's, whose self-interaction tends to spread a carrier. The trapped hole's energy is taken from its orbital, as calculated in the same structure without that carrier.", "At a charge of −3, its 6 nearest O (at first 2.14 to 2.31 Å away) move by 0.1 to 0.4 Å outwards. At a charge of −1, its 6 nearest O (at first 2.14 to 2.31 Å away) move by up to 0.6 Å outwards and 0.5 Å inwards, and two O have formed a bond of 1.53 Å. At a charge of 0, with one unpaired electron and 91% of the atoms' spin on two O, its 6 nearest O (at first 2.14 to 2.31 Å away) move by up to 0.6 Å outwards and 0.6 Å inwards, and two O have formed a bond of 1.38 Å. At a charge of +3, with two unpaired electrons and 97% of the atoms' spin on four O, its 6 nearest O (at first 2.14 to 2.31 Å away) move by up to 0.5 Å outwards and 0.7 Å inwards, and 4 atoms have between them formed 2 O–O bonds of 1.34 Å.", "At a charge of 0, HSE06 leaves a force of 1.9 eV/Å, net of any in the perfect cell, on an atom, so that state might gain up to some tenths of an eV by relaxing. With self-interaction taken out, the study in r²SCAN traps a hole 1.08 eV from the valence-band top, at a charge of −2. Methods can differ by half an eV or more on such a carrier, even on one structure.", "These further numbers aren't settled. By HSE06's own states, at +3, +2, 0, −1, −2 and −3, (+3/0) lies 0.47 eV above the valence-band top.", "In r²SCAN another spin lay about as low at a charge of +3. The hybrid wasn't run with that spin, so such a charge may be more stable than it seems here.", "HSE06 often makes so wide a gap too narrow, by a few tenths of an eV or, in the widest, by over 2 eV, so levels may lie further from one edge or both than is given, and one just inside the true gap may be missed.", "The remaining notes are on the crystal's structure and ground state.", "The crystal's relaxation began in space group Ima2 with 18 atoms in the primitive cell, and ended within 0.03 Å of the higher symmetry of space group Imma."]}, "run_times": {"this_property": ["Our DFT code, r²SCAN single point, 2 runs (18 atoms): 20 s (32 k-points) and 43 s (144 k-points) on 4 vCPUs (AMD EPYC).", "Our DFT code, HSE06 single point (18 atoms, 32 k-points): 62 s on 16 vCPUs (AMD EPYC).", "Our DFT code, r²SCAN single point with band energies (18 atoms, 64 k-points, bands at 4 k-points): 27 s on 4 vCPUs (AMD EPYC).", "Our DFT code, r²SCAN DFPT Γ-point phonons, permittivity and Born charges with their ground state (18 atoms, 64 k-points, further k-points of its own for the field's response): 2.1 min on 16 vCPUs (Intel Xeon).", "pydefect, finite-size charge corrections, 79 runs: 2 to 7 s each on 4 vCPUs, summing to 3.7 min.", "Its runs, timed or not, include those on the perfect crystal, and the semilocal search for the defect's structures."]}}